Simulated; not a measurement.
{"formula": "GaAl2P3", "space_group": "Cc", "property": "point defect", "of": {"defect": "Mg on Ga's site"}, "method": {"name": "HSE06 supercell at one k-point, with the atoms held where r²SCAN left them after a search in PBEsol, and corrected for its size", "program": "VASP 6.6.1, with our DFT code for the band gap and the permittivities, and pydefect 0.10.1 for the correction", "known_error": "Only two deep acceptors' levels were checked, which were 0.06 and 0.13 eV deeper than measured."}, "notes": ["Charges from +1 to −1 were calculated, in a supercell of 48 atoms whose images lie 10.2 Å apart. There, at one mean-value k-point, away from Γ, VASP relaxed eight defect structures with PBEsol, and then, with r²SCAN, the best at each charge that the defect held. A relaxation stops, often at its first step in the second functional, once it is predicted to gain under 4 meV more in the first or 8 meV in the second, and that gain is counted. One that runs out of steps may have up to 50 meV left. The size correction (after Kumagai and Oba) uses a static permittivity of 10.1.", "Only the nearest neighbours are listed, so longer bonds may be left out.", "A shallow level's depth isn't the hybrid's own, since the model takes its mass and permittivity from the study in r²SCAN.", "The remaining notes are on the crystal's structure and ground state.", "The gap in r²SCAN is typically 20 to 30% too narrow, by our tests."], "caution": "Some of these results are doubtful; see the notes after them.", "structure": {"cell": {"a": 6.702, "b": 11.606, "c": 6.701, "beta": 109.48}, "sites": [["Ga", "4a", 0, 0.083, 0], ["Al", "4a", 0.0002, 0.2499, 0.5001], ["Al", "4a", 0.4996, 0.0834, 0.5], ["P", "4a", 0.3749, 0.4168, 0.1252], ["P", "4a", 0.3752, 0.2503, 0.6251], ["P", "4a", 0.3749, 0.0834, 0.125]], "relaxed_in": "r²SCAN", "starting_structure": "a calculated one from the Alexandria database"}, "values": {"host_band_gap_eV": 2.29, "stable_charges": [0, -1], "transition_levels": [{"charges": "0/-1", "above_valence_band_eV": 0.08, "below_conduction_band_eV": 2.21, "kind": "shallow acceptor"}]}, "ground_state": {"method": "r²SCAN", "program": "our DFT code", "energy_above_hull_meV_per_atom": 3, "magnetic_order": "none"}, "notes_on_the_results": {"notes": ["VASP then ran HSE06 on two of the defect's structures and on the perfect cell, with the atoms held. Those are the states that were stable in r²SCAN or might become so, and the hybrid hasn't tested any other charge. The valence-band top is the perfect cell's highest level, moved by r²SCAN's step from its k-point to the true top, and the gap of 2.3 eV is HSE06's by our DFT code.", "As the Fermi level rises through the gap, the defect's charge goes from 0 to −1. (0/−1) is shallow: no deeper state of its hole was found, and a hydrogen-like model with a calculated band mass of 0.6 free-electron masses binds it by roughly 0.08 eV. No positive state was found to be stable in the gap.", "Counting from the valence-band top, the study from r²SCAN's energies, in the same gap, has (0/−1) shallow, about 0.08 eV from the valence-band top by a hydrogen-like model.", "At a charge of −1, it has 4 P at 2.46 Å, where Ga had 4 P at 2.37 Å.", "In HSE06 some of the charge is in a band at a charge of 0, so that state is left out.", "These further numbers aren't settled. A state at a charge of 0 isn't counted, since some of the charge is in a band. If it is counted, then by HSE06's own states, at 0 and −1, (0/−1) lies 0.30 eV above the valence-band top. The energy of so spread a hole depends on the cell. At its one k-point, the perfect crystal's highest filled level lies 0.08 eV below the valence-band top, and the hole gains up to 0.13 eV by exchange with itself."]}, "run_times": {"this_property": ["Our DFT code, r²SCAN single point (12 atoms, 36 k-points): 8 s on 4 vCPUs (AMD EPYC).", "Our DFT code, HSE06 single point with band energies (12 atoms, 36 k-points, bands at 2 k-points): 63 s on 16 vCPUs (AMD EPYC).", "Our DFT code, r²SCAN single point with band energies (12 atoms, 84 k-points, bands at 4 k-points): 11 s on 4 vCPUs (AMD EPYC).", "Our DFT code, r²SCAN DFPT Γ-point phonons, permittivity and Born charges with their ground state (12 atoms, 4×4×4 k-mesh, 6×6×6 k-mesh for the density and further k-points of its own for the field's response): 83 s on 16 vCPUs (AMD EPYC).", "pydefect, finite-size charge corrections, 8 runs: 2 s each on 4 vCPUs, summing to 16 s.", "Its runs, timed or not, include those on the perfect crystal, and the semilocal search for the defect's structures."]}}